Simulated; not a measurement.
{"formula": "Cu2CdGeTe4", "space_group": "I-42m", "property": "point defect", "of": {"defect": "Cu on Cd's site"}, "method": {"name": "r²SCAN+rVV10 supercell at one k-point, searched from several starting structures in PBEsol, corrected for its size, and set against HSE06's band edges", "program": "VASP 6.6.1, with our DFT code for the band edges and the permittivity, and pydefect 0.10.1 for the correction", "known_error": "This sort of defect wasn't checked systematically, but donors' levels deeper than 0.1 eV were 0.4 eV from measured ones on average, and anion vacancies' 0.6 eV; formation energies were 0.5 eV off for Schottky and Frenkel pairs, nearly all in halides, and a like calculation of neutral oxygen vacancies was 0.8 eV off."}, "notes": ["Charges from +1 to −3 were calculated, in a supercell of 48 atoms whose images lie 11.4 Å apart. There, at one mean-value k-point, away from Γ, VASP relaxed twelve defect structures with PBEsol, and then, with r²SCAN+rVV10, the best at each charge that the defect held. A relaxation stops, often at its first step in the second functional, once it is predicted to gain under 4 meV more in the first or 8 meV in the second, and that gain is counted. One that runs out of steps may have up to 50 meV left. The size correction (after Kumagai and Oba) uses a static permittivity of 13.0 to 13.9 by axis, from our DFT code's perturbation theory with r²SCAN. That functional gives this crystal a direct gap of only 0.22 eV, so the permittivity is a rough one, from a coarse k-mesh that avoids the points of high symmetry.", "Where Cu has a partly filled d or f shell, its levels are less sure, since r²SCAN misplaces such a shell.", "Only the nearest neighbours are listed, so longer bonds may be left out.", "The remaining notes are on the crystal's structure and ground state.", "r²SCAN+rVV10 puts Cu's and Ag's filled d levels too high, so such a compound's gap is typically 0.6 to 1.1 eV too narrow, and can close.", "With spin–orbit coupling a gap in r²SCAN+rVV10 is usually too narrow, so it needn't be nearer the real one than the gap without."], "structure": {"cell": {"a": 6.151, "c": 11.914}, "sites": [["Cu", "4d", 0, 0.5, 0.25], ["Cd", "2a", 0, 0, 0], ["Ge", "2b", 0, 0, 0.5], ["Te", "8i", 0.2359, 0.2359, 0.3623]], "relaxed_in": "r²SCAN+rVV10", "starting_structure": "a calculated one from the Materials Project"}, "values": {"host_band_gap_eV": 0.68, "stable_charges": [0, -1], "transition_levels": [{"charges": "0/-1", "above_valence_band_eV": 0.04, "below_conduction_band_eV": 0.65, "kind": "shallow acceptor"}], "formation_energy_with_fermi_level_at_valence_band_top_eV": {"0": 0.42, "-1": 0.45}, "formation_energy_with_fermi_level_in_mid_gap_eV": 0.11, "growth_for_these_energies": {"favours_the_defect": "most", "chemical_potentials_from_elements_at_0_K_eV": {"Cu": -0.27, "Cd": -1.03}, "in_equilibrium_with": ["the phases into which the crystal would decompose, in its place", "solid Cu₃GeTe₄ (structure by analogy)"]}}, "ground_state": {"method": "r²SCAN+rVV10", "program": "our DFT code", "energy_above_hull_meV_per_atom": 13, "magnetic_order": "none"}, "notes_on_the_results": {"notes": ["Aligned by the mean electrostatic potential, HSE06's valence-band top lies 0.39 eV below r²SCAN+rVV10's, and its conduction-band bottom 0.13 eV above r²SCAN+rVV10's, whose gap is 0.16 eV with the supercell's settings. Spin–orbit coupling is left out, and may narrow that gap by up to a few tenths of an eV. Unless it is said below, a deep level stays put while those edges move, so its depth changes by that edge's shift.", "The level (0/−1) is shallow: no deeper state of its hole was found by a search that began in PBEsol, and a hydrogen-like model with a calculated band mass of 0.49 free-electron masses binds it by roughly 0.037 eV.", "At a charge of −1, it has 4 Te at 2.59 Å, where Cd had 4 Te at 2.82 Å.", "These energies put the crystal 13 meV per atom above its competing phases of other formulas, which is within the functional's error, so it is taken as level with them, which narrows the chemical potentials' range or fixes them.", "With the Fermi level less than 0.23 eV below the conduction-band bottom its energy is below zero, so it would form until it had pushed the Fermi level back."]}, "run_times": {"this_property": ["Our DFT code, r²SCAN single point, 2 runs (8 atoms): 18 s (75 k-points) and 19 s (200 k-points) on 4 vCPUs (Intel Xeon).", "Our DFT code, r²SCAN single point with band energies, 5 runs (8 atoms): from 10 s (5×5×5 k-mesh, bands at 7 k-points) to 24 s (75 k-points, bands at 4 k-points) on 4 vCPUs, summing to 88 s.", "Our DFT code, HSE06 single point with band energies, 2 runs (8 atoms, 75 k-points): 49 s (bands at 3 k-points) and 61 s (bands at 1 k-point) on 16 vCPUs.", "Our DFT code, HSE06 single point (8 atoms, 75 k-points): 29 s on 16 vCPUs (AMD EPYC).", "Our DFT code, r²SCAN DFPT permittivity and Born charges with their ground state (8 atoms, 32 k-points): 5.6 min on 4 vCPUs (AMD EPYC 9R45).", "Our DFT code, r²SCAN DFPT Γ-point phonons with their ground state (8 atoms, 32 k-points): 66 min on 4 vCPUs (AMD EPYC 7R43).", "pydefect, finite-size charge corrections, 11 runs: 2 to 3 s each on 4 vCPUs, summing to 26 s.", "Its runs, timed or not, include those on the perfect crystal, and any on an element, but not those behind its hull of competing phases."]}}